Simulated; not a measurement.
{"film": "amorphous In–Ga–Zn oxide (In:Ga:Zn = 1:3:2)", "defect": "one H in an oxygen vacancy", "series": "Single H atoms in oxygen vacancies in amorphous In–Ga–Zn oxide (In:Ga:Zn = 1:3:2), from site to site", "method": "Plane-wave PAW DFT in our DFT code, at the one k-point (¼, ¼, ¼) and at the film's own fixed lattice. r²SCAN found the structures, with the middle of a smooth cutoff at 330 eV in the searches and then at 540 eV. HSE06, DD-PBE0 and HISS are single points at those structures, at 510 eV. DD-PBE0 has 1/ε∞ = 0.294 of exact exchange, by the film's calculated ε∞, and HISS is a double range-separated hybrid. An even number of electrons was relaxed without spin, and then tested for a lower magnetic state in r²SCAN, but in the hybrids only at saddles with a narrow gap. \"HSE06, relaxed\" is no single point, but has each structure converged again in HSE06. At each charge DFT relaxed starting structures about the site, and for a full shell that stayed there a learned potential proposed more. The lowest form at the site was taken, which needn't be the lowest in the cell. Where hops were searched, it then settled, step by step, into any lower minimum that it reaches with its electrons kept, either over less than 0.2 eV or, if that minimum is no hop away, by a way no higher than its lowest hop. Values are for the settled form unless they say otherwise. Only forms with the H on metal were searched, and a hydroxyl beside trapped electrons may lie lower. Further electrons count as the defect's if a metal within 4.2 Å of the H has a good share of them, so their trap may be a new bond beside it. Some starts at −1 moved metals or an O by 1 to 3 Å to make room for one, and how fast such a form arises is unknown. The learned potential followed up only the first round of those starts, and only where that gave a new or lower form. A formation energy has the Fermi level at the conduction edge, counts O from ½O₂ and H from ½H₂ at rest, and has Kumagai and Oba's correction for a charge's images. A level (q/q′) is the Fermi level at which those charges tie. Levels are counted from the same method's conduction edge in the perfect cell, with its atoms at rest, so a negative one is in the gap and a positive one in the band. That edge is at Γ, from a 2×2×2 mesh. Electrons that spread over more than a quarter of the atoms are the band's, and give no value. Atoms' shares and charges, lengths and harmonic wavenumbers are r²SCAN's. A free energy adds the ideal gas and three modes for each atom that comes or goes, and no other change in the film's vibrations or edges. To see whether the glass itself had relaxed, each full shell's form was undone, with any missing O put back in the best of up to 25 holes. A form one hop away wasn't, and may include such a gain. It's the end of one of the lowest few hops, and others may end lower. In, Ga and Zn count as bonded to O within 2.65, 2.35 and 2.5 Å, and to H within 2.45, 2.2 and 2.25. A bond to O is broken or made if it passes that by 0.15 Å on both sides. Coordinates are in Å from the O, the vacant site, the H or the middle of two H.", "film's_making": "The film is modelled by 8 cubic, periodic and stoichiometric cells of 168 atoms, with no surface and no hydrogen of their own. A learned potential cooled each from a melt, at 10 K/ps from 1,900 to 700 K, at no pressure. r²SCAN relaxed the cells to zero pressure, though a cube keeps a shear stress of about 1 GPa, and aged them: it put a vacancy (neutral, and +2) or a proton at each O, or a hydride beside each metal atom, relaxed, undid that and relaxed again, and kept any form that was over 0.04 eV lower with no O–O or metal–metal bond. A wider search can still find lower ones. A sputtered or ALD film isn't made so, and its structure may differ.", "known_errors": "At 34 sites r²SCAN's search was repeated with twice the effort and another seed. Of their 60 forms, 49 kept their energy within 0.05 eV. Seven came out lower, by up to 0.4 eV (about 30% of r²SCAN's gap), and four higher, by up to 0.75. Forms in five compositions were relaxed again in cells eight times as large, in r²SCAN at the lower cutoff and with no new search. Some bare vacancies then gave their electrons to the band, and fell by 0.4 to 1.5 eV (30% of r²SCAN's gap or more), so the small cell can hold forms that a film wouldn't. They were all three neutral ones whose filled level lay within 0.3 eV of the conduction edge, three of 13 from there to 0.7, and seven of nine at +1 within 0.6, but none of 13 deeper forms. With electrons kept at the defect, 39 levels moved by 0.05 eV (root mean square; 4% of that gap), and 81 formation energies by 0.06, but 20 others, in which more than five atoms move over 0.5 Å, by 0.18 (15%). At the same structures, 16 r²SCAN levels differed in VASP by 0.04 eV, and 40 formation energies by 0.07 (root mean squares; 3 and 5% of the gap). From each method's conduction edge, 29 levels lay on average 0.57 eV higher in r²SCAN than in the RPA with G₀W₀'s edge, and 0.40 higher in HSE06 (19 and 14% of G₀W₀'s gap). DD-PBE0's and HISS's differed from the RPA's by 2 and 5% of it (root mean squares), though their gaps are 17% wider. Those tests were made before starts that rearrange the film were added at −1. With about twice the starts, that form's energy then stayed within 0.05 eV at 11 of 16 sites, fell at two, by up to 0.7 eV (about half of r²SCAN's gap), and rose at three, by up to 0.5. In cells eight times as large, 20 forms with two electrons trapped beside one H were relaxed again too. Five of the nine whose filled level lay over r²SCAN's conduction edge or within 0.3 eV of it gave them to the band, but none of 11 deeper ones. With their electrons kept, their levels moved by 0.05 eV (root mean square; 3% of r²SCAN's gap). ", "lab_check": "We found no measured thermodynamic level or formation energy of this defect in an amorphous film, so those and their trends with composition are unchecked. In crystalline ZnO, r²SCAN makes H on an O site a shallow donor, as is observed. Five of hydrogen's harmonic wavenumbers in crystalline ZnO and In₂O₃ were 5.3% from measured ones in r²SCAN (root mean square, with the stretches' anharmonicity taken out), which just misses our bar of 5%. This defect's two were 8% low and 5% high. HSE06's gap of amorphous InGaZnO₄ is 21% under measured ones, and DD-PBE0's and HISS's are 8 to 9% over.", "cell": {"atoms": "In12 Ga36 Zn24 O96", "side_Å": 12.84, "film's_density_g/cm³": 5.48}, "site": "cell 8, site 108 (GaZn3), an O that was chosen at random, apart from its cell's others", "that_O_in_the_perfect_film": {"its_metals_(and_how_many_O_each_has)": "Ga at 1.89 Å (5 O), Zn at 1.99 Å (4 O), Zn at 1.99 Å (4 O), Zn at 2.00 Å (4 O)", "Bader_charge_e": -1.31, "electron's_potential_energy_over_the_mean_at_O_eV": 0.15, "atoms_within_3.5_Å_xyz": "O 0.00 0.00 0.00; Ga 1.52 -0.07 1.12; Zn -1.91 -0.18 0.50; Zn -0.48 1.70 -0.93; Zn -0.08 -1.52 -1.30; O -2.04 -1.20 -1.38; O 2.36 -1.42 -0.21; O -2.43 1.59 -0.28; O 1.17 -1.79 2.00; O 0.73 0.57 2.78; O -0.44 0.98 -2.73; O 2.64 1.34 0.51; O -1.94 -0.89 2.41; O 0.35 3.25 -0.15; O 0.01 -3.32 -0.43; Ga -0.07 -1.12 3.16; Ga 1.50 -3.00 0.63"}, "cell's_gap_eV": {"r²SCAN": 1.59, "HSE06": 2.72, "DD-PBE0": 3.86, "HISS": 3.68, "HSE06, relaxed": 2.79}, "calculated_static_permittivity_in_the_correction": 11.3, "charges": [{"charge": "+1", "starting_structures": "28", "hydrogen_is": "H on metal", "hydrogen": [{"nearest_O_Å": 2.738, "its_metals": "Zn at 1.63 Å (3 O), Zn at 1.73 Å (3 O)", "Bader_charge_e": -0.41}], "from_the_chosen_site_Å": 0.3, "film's_change": {"furthest_move": "Zn by 1.76 Å", "move_over_0.5_Å": "4 Zn and 1 Ga", "bonds_broken": "1 Ga–O and 3 Zn–O", "bonds_made": "2 Ga–O and 6 Zn–O"}, "atoms_within_3.5_Å_xyz": "H 0.00 0.00 0.00; Zn -0.60 0.39 1.46; Zn -0.43 1.35 -1.00; Ga 2.10 -0.36 1.22; O 1.06 0.52 2.47; O -2.29 1.60 -0.52; O -0.21 0.73 -2.82; O 2.49 -1.58 -0.30; O 0.49 2.96 -0.25; O -1.80 -1.54 -1.87; O 1.35 -2.02 1.89; O 2.91 1.15 0.31; O -1.62 -1.11 2.48; Zn -0.22 -2.49 -1.98", "H's_wavenumbers_cm⁻¹": [1504, 1158, 581], "formation_energy_eV": {"r²SCAN": 3.43, "HSE06": 3.53, "DD-PBE0": 4.02, "HISS": 4.1, "HSE06, relaxed": 3.55}, "of_which_the_images'_correction_in_r²SCAN_eV": 0.09, "a_lower_form_one_hop_away": {"hop": "H moves among the metals", "barrier_in_r²SCAN_eV": 0.82, "formation_energy_eV": {"r²SCAN": 3.2, "HSE06": 3.23, "DD-PBE0": 3.7, "HISS": 3.7, "HSE06, relaxed": 3.25}}, "to_add_for_a_free_energy_eV": {"for its O, against 0.2 bar of O₂": {"100 °C": -0.4}, "for its H, against 0.05 bar of H₂": {"100 °C": 0.32}, "note": "Those two gases can't be in equilibrium together. In H₂, water sets a far lower potential for O, which wasn't calculated."}}, {"charge": "0", "starting_structures": "10, of which 6 gave electrons to the conduction band and 2 trapped their charge elsewhere in the film", "hydrogen_is": "H on metal", "hydrogen": [{"nearest_O_Å": 2.66, "its_metals": "Ga at 1.58 Å (4 O), Zn at 2.09 Å (4 O)", "Bader_charge_e": -0.42}], "trapped_electrons": {"of_the_highest_filled_level": "Ga with 3 O has 32% (and gains 0.48 e), Zn with 3 O has 19% (and gains 0.19 e)", "closest_of_those_metals": "Ga–Zn at 3.20 Å, against 3.26 in the perfect film"}, "from_the_chosen_site_Å": 0.93, "film's_change": {"furthest_move": "O by 2.52 Å", "move_over_0.5_Å": "14 O, 8 Zn, 1 Ga and 1 In", "bonds_broken": "2 In–O, 3 Ga–O and 8 Zn–O", "bonds_made": "5 Ga–O and 11 Zn–O"}, "trapped_electrons'_Kohn–Sham_level_eV": {"r²SCAN": -0.77, "HSE06": -1.38, "DD-PBE0": -2.4, "HISS": -2.0, "HSE06, relaxed": -1.42}, "formation_energy_eV": {"r²SCAN": 6.21, "HSE06": 6.32, "DD-PBE0": 6.42, "HISS": 6.87, "HSE06, relaxed": 6.31}}, {"charge": "−1", "starting_structures": "65, of which 34 gave electrons to the conduction band, 2 trapped their charge elsewhere in the film and 4 went to another place or bonding", "hydrogen_is": "H on metal", "hydrogen": [{"nearest_O_Å": 2.309, "its_metals": "Zn at 1.58 Å (2 O), Ga at 1.83 Å (4 O)", "Bader_charge_e": -0.43}], "trapped_electrons": {"of_the_highest_filled_level": "Ga with 3 O has 17% (and gains 0.71 e), Zn with 3 O has 14% (and gains 0.40 e), Zn with 2 O has 9% (and gains 0.37 e)", "closest_of_those_metals": "Zn–Zn at 2.48 Å, against 2.76 in the perfect film"}, "from_the_chosen_site_Å": 2.57, "film's_change": {"furthest_move": "Zn by 1.02 Å", "move_over_0.5_Å": "1 Zn, 1 O and 1 Ga", "bonds_broken": "2 Zn–O", "bonds_made": "1 Zn–O"}, "atoms_within_3.5_Å_xyz": "H 0.00 0.00 0.00; Zn 0.32 1.48 0.45; Ga -1.21 -0.69 -1.20; O -1.76 -1.45 0.38; O -0.03 0.08 -2.37; O 0.06 0.74 2.42; Zn -0.84 -1.20 2.06; Zn 1.63 -0.66 -2.19; O 2.01 -1.91 -0.73; O -0.40 3.13 -0.49; O 2.94 0.00 1.54; O -2.84 0.14 -1.73; O -1.21 -2.41 -2.20", "H's_wavenumbers_cm⁻¹": [1806, 896, 594], "trapped_electrons'_Kohn–Sham_level_eV": {"r²SCAN": -0.8, "HSE06": -1.54, "DD-PBE0": -2.56, "HISS": -2.17, "HSE06, relaxed": -1.55}, "formation_energy_eV": {"r²SCAN": 5.48, "HSE06": 5.12, "DD-PBE0": 4.71, "HISS": 5.04, "HSE06, relaxed": 5.08}, "of_which_the_images'_correction_in_r²SCAN_eV": 0.11, "to_add_for_a_free_energy_eV": {"for its O, against 0.2 bar of O₂": {"100 °C": -0.4}, "for its H, against 0.05 bar of H₂": {"100 °C": 0.32}, "note": "Those two gases can't be in equilibrium together. In H₂, water sets a far lower potential for O, which wasn't calculated."}}], "level_(+1/−1)_from_the_conduction_edge_eV": {"r²SCAN": 1.02, "HSE06": 0.79, "DD-PBE0": 0.34, "HISS": 0.47, "HSE06, relaxed": 0.76}, "that_level_with_the_lower_forms_one_hop_away_eV": {"r²SCAN": 1.14, "HSE06": 0.95, "DD-PBE0": 0.5, "HISS": 0.67, "HSE06, relaxed": 0.91}, "stable_charge_at_the_conduction_edge,_before_any_hop": {"r²SCAN": "+1", "HSE06": "+1", "DD-PBE0": "+1", "HISS": "+1", "HSE06, relaxed": "+1"}, "those_methods_agree_on_it": true, "formation_energy_of_this_site's_vacancy_with_no_H,_before_any_settling_elsewhere,_by_charge_eV": {"+2": {"r²SCAN": 3.1, "HSE06": 3.45, "DD-PBE0": 4.5, "HISS": 4.66, "HSE06, relaxed": 3.54}, "0": {"r²SCAN": 4.06, "HSE06": 3.9, "DD-PBE0": 3.96, "HISS": 4.21, "HSE06, relaxed": 3.89}}, "energy_of_filling_it_from_H₂,_for_each_H,_with_electrons_at_the_conduction_edge_eV": {"from charge 0 to +1": {"r²SCAN": -0.62, "HSE06": -0.37, "DD-PBE0": 0.06, "HISS": -0.11, "HSE06, relaxed": -0.34}, "from charge +2 to +1": {"r²SCAN": 0.33, "HSE06": 0.07, "DD-PBE0": -0.48, "HISS": -0.56, "HSE06, relaxed": 0.01}}, "notes": ["At charge −1, a start in which the vacancy or its H went to another place or bonding lay 0.4 eV lower in the search."], "note_on_the_runs": "A run of rough relaxations has up to four, with the time of all and the steps of the longest.", "run_times": ["rough r²SCAN relaxations of a search, in our DFT code, 20 runs (168 atoms): 57 to 738 s each on 8 vCPUs (AMD EPYC, Intel Xeon).", "relaxations with a learned potential, and not DFT, 2 runs (168 atoms): 7 to 8 s each on one shared H100.", "rough r²SCAN relaxations of a search, in our DFT code, 32 runs (168 atoms): 152 to 3,314 s each on 4 vCPUs (AMD EPYC, Intel Xeon).", "r²SCAN relaxation and single point, in our DFT code, 4 runs (168 atoms): 300 to 628 s each on 8 vCPUs (AMD EPYC, Intel Xeon).", "single points in HSE06, DD-PBE0, HISS, with the search for lower states, in our DFT code, 2 runs (168 atoms): 42 to 51 s each on one H200.", "HSE06 relaxation and single point, in our DFT code, 2 runs (168 atoms): 25 to 28 s each on one H200.", "r²SCAN force constants by finite differences, in our DFT code, 3 runs (168 atoms): 190 to 656 s each on 8 vCPUs (AMD EPYC, Intel Xeon).", "single points in HSE06, DD-PBE0, HISS, with the search for lower states, in our DFT code, 2 runs (168 atoms): 75 to 179 s each on one H100.", "HSE06 relaxation and single point, in our DFT code, 2 runs (168 atoms): 37 to 64 s each on one H100.", "the molecule O₂ in each method, in our DFT code (2 atoms): 68 s on one H200.", "the molecule H₂ in each method, in our DFT code (2 atoms): 68 s on one H200.", "single points in r²SCAN, HSE06, DD-PBE0, HISS, with the search for lower states, in our DFT code (168 atoms): 141 s on one H200.", "single points in HSE06, with the search for lower states, in our DFT code (168 atoms): 35 s on one H200."]}